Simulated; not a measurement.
{"step": "Pt(CO)2* → Pt(CO)* + CO*", "face": "Pt(111)", "about": "Part of a network of reactions for the thermal atomic layer deposition of Pt on itself. The slab was cut from the crystal at rev-vdW-DF2's lattice (a = 3.954 Å), and is 6.8 Å thick, with its lowest 50% of atoms held. In rev-vdW-DF2's tests of this slab with Cl, CO and an adatom, a finer k-mesh than the energies' moved an energy of adsorption by up to 0.02 eV (1.5%), a wider cell (where the site was the same) by 0.03 eV (1.7%), and more held layers by 0.04 eV (2.7%), where the percentages are of those energies' mean size.", "method": "Plane-wave PAW DFT in our DFT code. rev-vdW-DF2 made the structures and vibrations, from starts that learned potentials proposed, and r²SCAN+rVV10, optB88-vdW and RPBE are single points on those structures. optB88-vdW is close kin to rev-vdW-DF2, so their agreement shows little, and RPBE has no dispersion, so it binds large fragments too weakly. A star marks what is adsorbed. Each fragment is alone in its cell on a clean face, where a film that grows is crowded and rough. Energies are electronic, with no zero-point energy unless they say so. The slab is Pt76, with its lowest 38 atoms held, in a cell of 1.29 nm² by 25 Å, with a dipole correction. Its k-mesh is 2×2 shifted for structures and 3×3 shifted for energies, which are extrapolated from a Gaussian smearing of 0.2 eV. Each energy had a search for lower electronic states. rev-vdW-DF2's also tested for a magnet, and the other methods have spin only where it found one. Wavenumbers are with the slab held still, so by the reduced mass the stretch of a bond to one of its atoms is too low, by up to about half where that atom is much the lighter. Reactants and products are each at their lowest found, and apart, from runs that aren't among those timed here. Atoms count as bonded within 1.22 times the sum of their covalent radii plus 0.1 Å, and hollows of different stacking aren't told apart.", "search": "The learned potential PET-MAD began 18 scans and 40 guesses with the bonds half made, and refined the lowest, which it also tried at 24 other places. Another learned potential climbed from 32 copies of the lowest tops. DFT tried 4 of the lowest paths, and a lower one may exist. Moves between sites and conformers are taken to be faster than the step. One calculator jumped between all these structures, which is the likely cause of any warning on its trajectory's energy.", "known_errors": ["Against 15 barriers of small molecules on Ru, Rh, Ir and NiAl, derived from measurements (three are those of functionals that match molecular beams, one of them RPBE), the mean absolute error was 0.41 eV (46% of the mean size) in rev-vdW-DF2, 0.50 (55%) in r²SCAN+rVV10, 0.35 (39%) in optB88-vdW and 0.16 (18%) in RPBE. On average rev-vdW-DF2 put the 7 from the gas 0.56 eV (77%) too low, the 5 splittings on the surface 0.29 eV (31%) too low and the 3 recombinations 0.28 eV (22%) too high. In rev-vdW-DF2, 29 differences between them of over 0.2 eV (0.87 on average) were 58% off, and 86% had the right sign. So rev-vdW-DF2 missed our pass mark (0.2 eV and 25%, with differences under 50% off and 85% right in sign). RPBE met it. Trends between faces are barely tested. No measured case had a halogen, a precursor or a large ligand, or was on Mo or a silicide.", "In all 26 whole reactions that were checked against tabulated enthalpies (of metal halides, carbonyls and RuO₄), all four methods put the way from the gaseous precursor to the film too far uphill, by a mean 1.6 to 1.9 eV a molecule (47% to 57% of the mean size). Their spread doesn't show this error, and how it's shared among the steps is unknown.", "A random 162 steps were searched again on PET-MAD alone, about three times as hard and from another seed. In rev-vdW-DF2 its top was over 0.1 eV lower (about 14% of a typical barrier) in 24, and that much higher in 11. Only 10 of the lower ones were converged saddles that lead to the products, and those were at most 0.5 eV lower.", "As a test of the program alone, VASP made r²SCAN+rVV10 single points on the same structures for 1099 steps of smaller fragments without spin. Its barriers differed from our DFT code's by a mean 0.004 eV (0.6% of their mean size), and by at most 0.03."], "outcome": "The top is a saddle that was converged on DFT's forces, with a negative curvature along its mode. DFT relaxations from its two sides gave the structures before and after it. Those could stop at 0.05 eV/Å, so either may be a shelf and no true minimum.", "top_above_the_reactants_eV": {"rev-vdW-DF2": 0.16, "r²SCAN+rVV10": 0.15, "optB88-vdW": 0.13, "RPBE": 0.22, "range": "0.09 eV, 55% of their mean size (0.03 eV without RPBE)"}, "reaction_energy_eV": {"rev-vdW-DF2": -0.2, "r²SCAN+rVV10": -0.23, "optB88-vdW": -0.19, "RPBE": -0.13, "range": "0.10 eV, 53% of their mean size (0.04 eV without RPBE)", "signs": "agree"}, "rates": {"about": "By transition-state theory, at kT/h over the highest in free energy of the top and the two sides, with no tunnelling, diffusion or count of equivalent paths. Where two fragments meet, a constant is per site, and is to be multiplied by both coverages. The adsorbate's atoms vibrate harmonically on a rigid slab, with imaginary modes and those under 50 cm⁻¹ raised to that, which understates the entropy of what is loosely bound.", "°C": [200, 300, 400], "forward": {"rev-vdW-DF2_zero_point_change_to_the_top_eV": -0.02, "rev-vdW-DF2_prefactor_over_the_top_at_300_°C_per_s": "4.2e+12", "log10_rate_constant_per_s": {"rev-vdW-DF2": [11.1, 11.4, 11.6], "r²SCAN+rVV10": [11.2, 11.5, 11.7], "optB88-vdW": [11.3, 11.6, 11.8], "RPBE": [10.4, 10.8, 11.1], "range": [0.9, 0.8, 0.7], "range_without_RPBE": [0.2, 0.2, 0.2]}}, "backward": {"rev-vdW-DF2_zero_point_change_to_the_top_eV": 0.0, "rev-vdW-DF2_prefactor_over_the_top_at_300_°C_per_s": "1.1e+13", "log10_rate_constant_per_s": {"rev-vdW-DF2": [9.2, 9.9, 10.3], "r²SCAN+rVV10": [9.0, 9.7, 10.2], "optB88-vdW": [9.6, 10.2, 10.6], "RPBE": [9.3, 10.0, 10.5], "range": [0.6, 0.5, 0.4], "range_without_RPBE": [0.6, 0.5, 0.4]}}}, "in_rev-vdW-DF2": {"apart": {"Pt(CO)2*": "Pt to 3 Pt; C to 1 Pt", "Pt(CO)*": "Pt to 3 Pt", "CO*": "C to 3 Pt"}, "along_the_path": {"before": {"eV_against_the_top_on_the_structures_mesh": -0.11, "parting_Pt1–C4_Å": 2.08, "bonded": "Pt to 4 Pt; C to 1 Pt"}, "top": {"eV_against_the_top_on_the_structures_mesh": 0.0, "parting_Pt1–C4_Å": 2.56, "bonded": "Pt to 3 Pt; C to 1 Pt"}, "after": {"eV_against_the_top_on_the_structures_mesh": -0.18, "parting_Pt1–C4_Å": 3.43, "bonded": "Pt to 3 Pt; C to 1 Pt"}}, "at_the_top": {"bonds_to_the_slab_Å": {"Pt1–Pt(s)": [2.58, 2.61, 2.83], "C4–Pt(s)": [1.9]}, "own_bonds_Å": {"Pt1–C2": 1.86, "C2–O3": 1.15, "C4–O5": 1.16}, "bader_charge_e": 0.04, "bader_charges_e": {"Pt1": 0.16, "C2": 1.02, "O3": -1.08, "C4": 1.01, "O5": -1.07}, "work_function_eV": {"clean": 5.95, "with_it": 5.88}, "d_band_centre_of_the_bonded_atoms_when_clean_eV": -2.18, "largest_move_of_a_slab_atom_Å": 0.22, "wavenumbers_cm-1": "166i 39 41 47 61 89 122 213 392 402 414 430 488 1947 2033", "structure_Å": "Pt1 0.00 0.00 2.02; C2 0.22 1.10 3.51; O3 0.38 1.81 4.40; C4 -2.53 -0.37 2.09; O5 -2.88 -0.47 3.20; Pt(s) -0.18 -1.55 -0.03; Pt(s) -0.56 1.48 -0.05; Pt(s) 2.03 0.22 0.06; Pt(s) -2.77 -0.32 0.21"}}, "run_times": ["a search for a fragment's poses with the learned potential PET-MAD (81 atoms): 896 s on 16 vCPUs (Intel Xeon).", "a search for a step's saddles with the learned potential PET-MAD (81 atoms): 1,426 s on 16 vCPUs (Intel Xeon).", "rev-vdW-DF2 search for a saddle and its ends in our DFT code, with the learned potential PET-MAD choosing the steps, 2 runs (81 atoms): 587 to 3,105 s each on 16 vCPUs (AMD EPYC, Intel Xeon).", "rev-vdW-DF2 relaxation of a slab in our DFT code (76 atoms): 85 s on 16 vCPUs (Intel Xeon).", "rev-vdW-DF2 single point on a slab in our DFT code, with a search for lower electronic states, 3 runs (76 to 81 atoms): 26 to 482 s each on 16 vCPUs (AMD EPYC).", "r²SCAN+rVV10 single point on a slab in our DFT code, with a search for lower electronic states, 2 runs (76 to 81 atoms): 201 to 250 s each on 16 vCPUs (AMD EPYC).", "optB88-vdW single point on a slab in our DFT code, with a search for lower electronic states, 2 runs (76 to 81 atoms): 106 to 112 s each on 16 vCPUs (AMD EPYC).", "RPBE single point on a slab in our DFT code, with a search for lower electronic states, 2 runs (76 to 81 atoms): 88 to 197 s each on 16 vCPUs (Intel Xeon).", "searches for saddles and their ends with a learned potential, and not DFT (81 atoms): 21 s on one shared H100.", "rev-vdW-DF2 force constants of an adsorbate by finite differences in our DFT code (81 atoms): 1,016 s on 16 vCPUs (AMD EPYC)."]}